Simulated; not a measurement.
{"formula": "LaRhSi2", "space_group": "Cmcm", "property": "surface energy and work function", "of": {"face": "(1 1 0)", "termination": "La, with Si at 0.60 Å beneath it as cut"}, "method": {"name": "r²SCAN on a slab", "program": "dft", "known_error": "In our r²SCAN tests, work functions were 0.2 eV too low on average and up to 0.7 (37 faces of 16 crystals), and five elements' mean surface energies within 21% of measurement; compounds' are untested."}, "notes": ["The surface stress is rough: in our test on one face of a metal, it went from 0.8 to 1.9 N/m with the mesh and the thickness.", "The cut breaks 21.7 La–Si (3.22 to 3.29 Å), 10.9 La–Rh (3.28 Å) and 5.4 Rh–Si (2.46 Å) bonds per nm², for the two new faces together.", "The slab is bare and stoichiometric. A learned potential (PET-OMat) chose its cut and starting positions, from which r²SCAN relaxed it. A reconstruction may have been missed, and no other thickness was tried."], "values": {"surface_energy_J_per_m2": 1.39, "work_function_eV": 2.88, "tensile_surface_stress_averaged_over_directions_N_per_m": 1.6, "outer_atoms_move_out_from_slab_middle_A": {"La": -0.19}}, "structure": {"cell": {"a": 4.339, "b": 16.95, "c": 4.205}, "sites": [["La", "4c", 0, 0.1058, 0.25], ["Rh", "4c", 0, 0.3192, 0.25], ["Si", "4c", 0, 0.4598, 0.25], ["Si", "4c", 0, 0.7505, 0.25]], "relaxed_in": "r²SCAN", "starting_structure": "a calculated one from the Open Quantum Materials Database", "slab": {"atoms": 24, "thickness_A": 12.6, "surface_cell": {"a": 4.2, "b": 8.75, "gamma": 90.0}}}, "ground_state": {"method": "r²SCAN", "program": "dft", "energy_above_hull_meV_per_atom": 5, "magnetic_order": "none"}, "run_times": {"this_property": ["The learned potential PET-OMat, first guess at the structure, which DFT may not use (8 atoms): 7 s on 4 vCPUs (AMD EPYC).", "The learned potential PET-OMat, screening and relaxations of candidate slabs, 4 runs (at most 112 atoms): from 17 s (1 face) to 2.8 min (13 faces) on 16 vCPUs (Intel Xeon), summing to 4.2 min.", "r²SCAN relaxation in a fixed cell, 5 runs (cell with vacuum): from 26 s (24 atoms, 45 k-points, 6 steps) to 45 s (32 atoms, 36 k-points, 5 steps) on 16 vCPUs (AMD EPYC), summing to 2.9 min.", "r²SCAN single point, 9 runs: from 20 s (8 atoms, 1,456 k-points) to 42 s (32 atoms, 81 k-points, cell with vacuum) on 16 vCPUs (AMD EPYC), summing to 4.2 min.", "Together these used 3.0 vCPU-hours.", "These runs were for 5 cuts of its faces together."]}}